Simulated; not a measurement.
{"formula": "LaYAl2", "space_group": "Imm2", "property": "plasma frequency and Fermi velocity", "method": {"name": "r²SCAN", "program": "The DFT code and BoltzTraP2 26.3.1", "known_error": "In our tests on 28 metals, its plasma frequencies missed the measured ones by 13% in the median and were mostly too high, most of all in the magnets Fe and FeSn, at 1.7 and 2.6 times the measured."}, "notes": ["BoltzTraP2 interpolated the bands from 359 irreducible k-points. The sums over the Fermi surface are at 300 K, without spin–orbit coupling. The plasma frequency is Drude's, unscreened. All electrons are taken to have one mean free path λ, which isn't calculated. Correlations that make electrons heavier are left out."], "caution": "The crystal's structure or ground state is in some doubt; see the notes after the results.", "values": {"plasma_frequency_eV": 3.34, "rms_fermi_velocity_1e5_m_per_s": 4.86, "resistivity_times_mean_free_path_1e-16_ohm_m2": 22.6, "lowest_plasma_frequency_eV": 3.17, "highest_plasma_frequency_eV": 3.55, "resistivity_times_mean_free_path_along_best_axis_1e-16_ohm_m2": 21.3, "resistivity_times_mean_free_path_along_worst_axis_1e-16_ohm_m2": 24.2}, "structure": {"cell": {"a": 3.999, "b": 4.886, "c": 10.517}, "sites": [["La", "2a", 0, 0, 0], ["Y", "2b", 0, 0.5, 0.2284], ["Al", "2a", 0, 0, 0.4386], ["Al", "2b", 0, 0.5, 0.7736]], "relaxed_in": "r²SCAN", "starting_structure": "a calculated one from the Alexandria database"}, "ground_state": {"method": "r²SCAN", "program": "dft", "energy_above_hull_meV_per_atom": 83, "magnetic_order": "none"}, "notes_on_the_results": {"notes": ["The plasma frequency is 3.55 eV along c, 3.29 along a and 3.17 along b, with a root mean square of 3.34. On their own k-mesh, these sums have 0.46 states per eV and atom at the Fermi level.", "The resistivity times λ is 21.3 × 10⁻¹⁶ Ω m² along c, 22.4 along a and 24.2 along b, with a harmonic mean of 22.6.", "The remaining notes are on the crystal's structure and ground state.", "Another structure of this formula, one built by analogy in space group Fm-3m, lies 14 meV per atom below the crystal."]}, "run_times": {"this_property": ["r²SCAN single point with band energies, 3 runs (4 atoms, 480 k-points): from 14 s (bands at 132 k-points) to 20 s (bands at 320 k-points) on 4 vCPUs (Intel Xeon), summing to 52 s.", "BoltzTraP2, band interpolation and Boltzmann transport, 2 runs (4 atoms, 4 bands): 3 s (132 irreducible k-points) and 3 s (359 irreducible k-points) on 4 vCPUs (AMD EPYC).", "Together these used 3.9 vCPU-minutes."]}}